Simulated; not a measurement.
{"formula": "C24H23NO5S", "space_group": "P1", "property": "relaxed structure and formation energy", "method": {"name": "r²SCAN+rVV10", "program": "dft", "known_error": "On molecular and organic crystals with hydrogen in our tests, none with a Hubbard U, it put 14 formation energies 0.1 eV per atom below their measured enthalpies, and made volumes 5% too small, on average. Its competing phases and elements may have used any of our builds. Put on one zero, their energies agreed within 0.13 meV per atom in nine of ten, but about one magnetic run in fifty ended in another state."}, "notes": ["The hull is built from a list of measured and predicted phases of these elements, in the same method. Most of those were relaxed by a learned potential and then loosely by DFT, which in a few left the potential's cell as it was.", "The formation energy leaves out zero-point energy, which matters with so much hydrogen, and in our tests those of compounds rich in N–H bonds lay 0.06 to 0.19 eV per atom below their measured enthalpies.", "The cohesive energy is relative to free atoms, and not to free molecules.", "An organic compound can lie far above the hull and still keep, since its bonds change only over high barriers.", "The groups are judged by their atoms' distances, and leave out bonds to metals.", "A label such as C1 counts that element's sites, in the structure's order.", "The formation energy is relative to graphite, H₂ molecules, O₂ molecules, N₂ molecules and orthorhombic S₈.", "Our list of phases has no other structure of this formula, so none was compared.", "In a crystal of molecules, the gap in r²SCAN+rVV10 was typically 35 to 45% narrower than by G₀W₀ in our tests."], "values": {"formation_energy_eV_per_atom": -0.204, "energy_above_hull_meV_per_atom": 185, "cohesive_energy_eV_per_atom": 5.04, "band_gap_eV": 2.23, "gap_is_direct": true, "least_direct_gap_eV": 2.23, "density_g_per_cm3": 1.39, "volume_Å3_per_atom": 9.65, "magnetic_order": "none", "covalent_groups_of_non_metals_per_formula_unit": {"C24H23NO5S": 1}, "dimensions_of_bonding": 0, "is_polar": true, "nearest_neighbours_Å": {"H–O": 0.99, "H–N": 1.02, "C–H": 1.08, "C–O": 1.21, "C–C": 1.37, "C–S": 1.7}, "neighbours": {"C1, C9, C10, C11, C13, C14, C15, C16, C19 and C22": "1 H at 1.08 Å and 2 C at 1.37 to 1.41 Å (C–C–C 113 to 122°)", "C2": "2 H at 1.09 Å (107° apart) and 2 C at 1.50 and 1.54 Å (C–C–C 111°)", "C3": "1 H at 1.10 Å, 1 N at 1.45 Å and 2 C at 1.52 and 1.54 Å", "C4": "2 O at 1.21 and 1.34 Å (124° apart) and 1 C at 1.52 Å", "C5": "1 H at 1.08 Å, 1 C at 1.37 Å and 1 S at 1.70 Å (C–C–S 112°)", "C6": "3 H (1 at 1.08 and 2 at 1.09 Å) and 1 O at 1.44 Å", "C7 and C17": "1 O at 1.24 to 1.36 Å and 2 C at 1.39 to 1.48 Å", "C8": "2 C at 1.38 and 1.45 Å (132° apart) and 1 S at 1.73 Å", "C12, C18 and C21": "3 C at 1.39 to 1.52 Å", "C20": "3 H at 1.09 Å and 1 C at 1.52 Å", "C23": "1 H at 1.09 Å and 3 C (2 at 1.52 and 1 at 1.53 Å)", "C24": "1 O at 1.24 Å, 1 N at 1.33 Å (O–C–N 122°) and 1 C at 1.53 Å", "H1, H2, H3, H5, H6, H7, H8, H9, H10, H11, H12, H13, H14, H15, H17, H18, H19, H20, H21, H22 and H23": "1 C at 1.08 to 1.10 Å", "H4": "1 N at 1.02 Å, facing 1 O at 1.76 Å (N–H···O 177°)", "H16": "1 O at 0.99 Å, facing 1 O at 1.70 Å (O–H···O 175°)", "O1, O2 and O5": "1 C at 1.21 to 1.24 Å", "O3": "2 C at 1.34 and 1.44 Å (116° apart)", "O4": "1 H at 0.99 Å and 1 C at 1.36 Å", "N": "1 H at 1.02 Å and 2 C at 1.33 and 1.45 Å (C–N–C 123°)", "S": "2 C at 1.70 and 1.73 Å (92° apart)"}, "lowest_mixture_of_other_formulas": [{"formula": "C", "share_of_atoms": 0.403}, {"formula": "H2O", "space_group": "R-3", "share_of_atoms": 0.278, "formation_energy_eV_per_atom": -1.067, "structure_is_from": "the Materials Project"}, {"formula": "CH4", "space_group": "I-43m", "share_of_atoms": 0.208, "formation_energy_eV_per_atom": -0.258, "structure_is_from": "the Materials Project"}, {"formula": "(NH4)2S", "space_group": "Fm-3m", "share_of_atoms": 0.076, "formation_energy_eV_per_atom": -0.377, "structure_is_from": "OQMD"}, {"formula": "(NH4)2S5", "space_group": "P2_1/c", "share_of_atoms": 0.035, "formation_energy_eV_per_atom": -0.3, "structure_is_from": "the Materials Project"}], "energy_above_that_mixture_meV_per_atom": 185}, "structure": {"cell": {"a": 7.838, "b": 8.188, "c": 8.565, "alpha": 77.38, "beta": 76.33, "gamma": 88.5}, "sites": [["C", "1a", 0, 0, 0], ["C", "1a", 0.0033, 0.0668, 0.273], ["C", "1a", 0.154, 0.9529, 0.3116], ["C", "1a", 0.2309, 0.0008, 0.4436], ["C", "1a", 0.3663, 0.2648, 0.7857], ["C", "1a", 0.4125, 0.9085, 0.6269], ["C", "1a", 0.4251, 0.4783, 0.1306], ["C", "1a", 0.4375, 0.3811, 0.0059], ["C", "1a", 0.4964, 0.179, 0.8494], ["C", "1a", 0.5112, 0.499, 0.385], ["C", "1a", 0.5375, 0.2455, 0.9749], ["C", "1a", 0.561, 0.4703, 0.2254], ["C", "1a", 0.636, 0.5105, 0.4726], ["C", "1a", 0.6635, 0.8618, 0.1194], ["C", "1a", 0.7393, 0.4558, 0.155], ["C", "1a", 0.743, 0.9319, 0.2189], ["C", "1a", 0.7551, 0.8559, 0.9602], ["C", "1a", 0.8142, 0.4977, 0.4021], ["C", "1a", 0.864, 0.4724, 0.2418], ["C", "1a", 0.9061, 0.4246, 0.6742], ["C", "1a", 0.9125, 0.0022, 0.1616], ["C", "1a", 0.9239, 0.928, 0.8995], ["C", "1a", 0.953, 0.5165, 0.4942], ["C", "1a", 0.9851, 0.7034, 0.4792], ["H", "1a", 0.0742, 0.4667, 0.4309], ["H", "1a", 0.0609, 0.1919, 0.2158], ["H", "1a", 0.1317, 0.0546, 0.952], ["H", "1a", 0.1822, 0.7031, 0.2767], ["H", "1a", 0.2622, 0.9735, 0.2009], ["H", "1a", 0.3113, 0.241, 0.6877], ["H", "1a", 0.3174, 0.9187, 0.7399], ["H", "1a", 0.3734, 0.5133, 0.4389], ["H", "1a", 0.4951, 0.8021, 0.6514], ["H", "1a", 0.4917, 0.0239, 0.577], ["H", "1a", 0.5598, 0.0717, 0.8088], ["H", "1a", 0.5317, 0.8076, 0.1651], ["H", "1a", 0.6344, 0.194, 0.0421], ["H", "1a", 0.5946, 0.531, 0.5966], ["H", "1a", 0.6725, 0.9304, 0.3445], ["H", "1a", 0.7592, 0.7746, 0.7644], ["H", "1a", 0.7813, 0.4412, 0.0291], ["H", "1a", 0.7867, 0.472, 0.7422], ["H", "1a", 0.8871, 0.2909, 0.6841], ["H", "1a", 0.9103, 0.0756, 0.3875], ["H", "1a", 1.0025, 0.4693, 0.1837], ["H", "1a", 0.9935, 0.927, 0.7742], ["H", "1a", 1.0113, 0.4416, 0.7335], ["O", "1a", 0.2172, 0.136, 0.4803], ["O", "1a", 0.297, 0.5689, 0.1562], ["O", "1a", 0.3239, 0.8756, 0.5078], ["O", "1a", 0.6755, 0.7811, 0.8685], ["O", "1a", 0.9003, 0.7832, 0.578], ["N", "1a", 0.1099, 0.7759, 0.3492], ["S", "1a", 0.2916, 0.4251, 0.8793]], "relaxed_in": "r²SCAN+rVV10", "before_relaxation": {"source": "a measured one from the Crystallography Open Database", "space_group": "P1", "cell": {"a": 8.056, "b": 8.326, "c": 8.751, "alpha": 77.78, "beta": 78.13, "gamma": 89.88}, "sites": [["C", "1a", 0, 0, 0], ["C", "1a", 0.0026, 0.064, 0.2678], ["C", "1a", 0.143, 0.9526, 0.3116], ["C", "1a", 0.2228, 0.0021, 0.4405], ["C", "1a", 0.349, 0.2872, 0.7912], ["C", "1a", 0.4045, 0.9166, 0.6181], ["C", "1a", 0.4105, 0.4934, 0.1303], ["C", "1a", 0.4169, 0.3971, 0.0088], ["C", "1a", 0.4686, 0.1993, 0.8575], ["C", "1a", 0.5056, 0.5151, 0.3772], ["C", "1a", 0.5084, 0.2646, 0.9818], ["C", "1a", 0.5485, 0.4876, 0.2232], ["C", "1a", 0.6314, 0.5256, 0.4623], ["C", "1a", 0.6675, 0.8837, 0.0942], ["C", "1a", 0.7154, 0.469, 0.1583], ["C", "1a", 0.7475, 0.9454, 0.1968], ["C", "1a", 0.7581, 0.8748, 0.9444], ["C", "1a", 0.7988, 0.5085, 0.3984], ["C", "1a", 0.8413, 0.4817, 0.2447], ["C", "1a", 0.8925, 0.4344, 0.666], ["C", "1a", 0.9134, 0.0041, 0.1524], ["C", "1a", 0.9215, 0.9358, 0.8971], ["C", "1a", 0.9388, 0.5243, 0.4891], ["C", "1a", 0.9752, 0.7092, 0.476], ["H", "1a", 0.0418, 0.478, 0.4372], ["H", "1a", 0.0507, 0.1743, 0.2197], ["H", "1a", 0.1119, 0.0406, 0.9657], ["H", "1a", 0.1479, 0.7165, 0.2898], ["H", "1a", 0.2334, 0.9698, 0.2151], ["H", "1a", 0.309, 0.2635, 0.7057], ["H", "1a", 0.3241, 0.9379, 0.7082], ["H", "1a", 0.3926, 0.5265, 0.4234], ["H", "1a", 0.4676, 0.8226, 0.6523], ["H", "1a", 0.4811, 0.0107, 0.5725], ["H", "1a", 0.5177, 0.1076, 0.8249], ["H", "1a", 0.5537, 0.8487, 0.126], ["H", "1a", 0.5892, 0.2217, 0.0396], ["H", "1a", 0.6013, 0.5448, 0.5651], ["H", "1a", 0.6869, 0.9471, 0.2991], ["H", "1a", 0.7416, 0.8112, 0.7609], ["H", "1a", 0.7452, 0.4478, 0.0562], ["H", "1a", 0.7924, 0.4793, 0.7186], ["H", "1a", 0.8716, 0.3194, 0.6729], ["H", "1a", 0.9202, 0.0692, 0.3643], ["H", "1a", 0.9546, 0.472, 0.1984], ["H", "1a", 0.9816, 0.9345, 0.7946], ["H", "1a", 0.9848, 0.4485, 0.7168], ["O", "1a", 0.2065, 0.1327, 0.4764], ["O", "1a", 0.2907, 0.5818, 0.1543], ["O", "1a", 0.316, 0.8846, 0.5002], ["O", "1a", 0.6767, 0.8075, 0.8472], ["O", "1a", 0.8998, 0.7865, 0.569], ["N", "1a", 0.0959, 0.7779, 0.3503], ["S", "1a", 0.2812, 0.4425, 0.8789]]}}, "measured": ["Measured at an unlisted temperature: a = 8.056 Å, b = 8.326 Å, c = 8.751 Å, α = 77.78°, β = 78.13° and γ = 89.88° (Journal of the American Chemical Society, 1999; COD 4116627). The relaxed volume is 7.1% smaller. In the measured cell, the relaxed fractional coordinates put every atom but H within 0.20 Å of its measured place, and every H within 0.40 Å. A measured place of H is often rough, above all where it was found with X-rays, which hardly see H and put it too near the atom that it is bonded to. One C atom's nearest O in the measured crystal lies at 1.21 Å, and in the relaxed one those two lie 1.24 Å apart. Either the calculation or the measurement may be at fault, since published coordinates are often much less sure than the cell."], "notes_on_the_results": {"notes": ["DFT reaches this structure both by itself and after a learned potential has taken the relaxation's first steps. No distortion of lower symmetry was looked for, except any that an order of spins or orbitals brings, so the crystal may be unstable against one.", "Its volume ends 7% smaller than in the measured structure from which it began. The calculation leaves out thermal and zero-point expansion.", "The strongest bonds, judged by their lengths, form separate C₂₄H₂₃O₅NS groups, and the shortest contact between those is H–O at 1.70 Å. Between atoms other than H it is O–O at 2.68 Å.", "No moments survive from a start with parallel spins.", "The band gap is direct, at the zone-boundary point k = (0.5, −0.5, 0). The valence bands are as high at the zone-boundary point k = (0, 0.5, 0.5), to within 0.01 eV. Here k is in the reciprocal axes of the conventional cell."]}, "run_times": {"relaxation_and_ground_state": ["The learned potential PET-MAD, first guess at the structure, which DFT may not use (54 atoms): 46 s on 4 vCPUs (AMD EPYC).", "r²SCAN+rVV10 single point, 2 runs (54 atoms, 18 k-points, spin-polarised): 17 to 21 s each on 16 vCPUs (Intel Xeon).", "r²SCAN+rVV10 relaxation, 4 runs (54 atoms): from 24 s (18 k-points, 2 steps) to 68 s (96 k-points, 2 steps) on 16 vCPUs (Intel Xeon), summing to 3.2 min.", "r²SCAN+rVV10 single point with band energies, 2 runs (54 atoms, 18 k-points): 46 s (bands at 63 k-points) and 54 s (bands at 89 k-points) on 16 vCPUs (Intel Xeon).", "Together these used 91 vCPU-minutes."]}}